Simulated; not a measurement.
{"material": "amorphous Si₈₂Zr₁₈ oxynitride with 67% N", "nominal_atomic_percent": {"N": 40.18, "O": 19.79, "Si": 32.82, "Zr": 7.21}, "how_its_cells_were_made": "The learned potential PET-MAD-S 1.6 cooled 6 melts of about 100 atoms (starting temperature 3600 to 4100 K) at 80 to 90 K/ps, with its pressure corrected to DFT's, to 45% of their starting temperature, and then to 300 K in a few ps. VASP, in r²SCAN+rVV10 without spin, then relaxed each glass's atoms and volume at 0 K. Springs kept the hot anions from pairing. So fast a quench leaves more disorder than a real glass has, and the composition may really crystallise or unmix.", "cells": 6, "density": {"method": "The volume that VASP's r²SCAN+rVV10 gave after the learned potential's quench.", "known_error": "It was 4% from the measured density (root mean square) in 45 oxide glasses and dense films.", "g_per_cm3": 3.43}, "thermal_conductivity": {"method": "Calculated by the harmonic theory of Allen and Feldman, in r²SCAN+rVV10 without spin, by our plane-wave PAW DFT code. That relaxed each cell's atoms again at its volume, to 0.003 eV/Å, and found its force constants by perturbation theory, at 500 eV and Γ. They were interpolated to 4×4×4 wavevectors, with the long-ranged forces of the Born charges. A mode's diffusivity sums its couplings to the others by the heat flux, and we gave that sum's delta function a Gaussian's standard deviation of 1.6 to 1.7 meV, which is four spacings of the lower half of the modes. The modes have Bose–Einstein statistics, and the structure is frozen at every temperature. Anharmonicity, the long free paths of sound waves, any electrons' heat and a film's interfaces are left out.", "known_error": "It usually reads low, and it failed its check on films. For about 55 bulk oxide glasses at room temperature, it gave a median 0.8 of the measured value, and 0.65 to 1.1 for eight in ten. About a quarter of those were measured as diffusivities, which we multiplied by our own heat capacities. For 19 oxide and nitride films the median was 0.8 too, but that range was 0.5 to 1.6, and it predicted the changes between one laboratory's films no better than assuming none. In–Zn and In–Ga–Zn oxides read 0.45 to 0.75, and no oxide of Hf or Zr could be checked. Other temperatures are nearly unchecked, and the cold values can be much lower still, as Si₃N₄'s was at 100 K.", "numerical_tests": "In tests on three to fourteen oxide cells each, other k-points, a higher cutoff or HSE06 moved the value at 300 K by under 2%. Twice the atoms moved Al₂O₃'s by 2%, and SiO₂'s by −1 ± 8%. VASP's force constants, with our own sum, agreed within 3% in two cells.", "cautions": ["Some of these results are doubtful; see the notes after them."], "at_300_k_w_per_m_k": 1.06, "its_standard_error_over_the_cells": 0.03, "by_cell_at_300_k_w_per_m_k": {"1": 1.14, "2": 1.11, "3": 1.07, "4": 0.944, "5": 1.02, "6": 1.08}, "thermal_diffusivity_at_300_k_mm2_per_s": 0.514, "by_temperature_w_per_m_k": {"100 K": 0.423, "150 K": 0.651, "200 K": 0.827, "250 K": 0.96, "300 K": 1.06, "400 K": 1.2, "500 K": 1.28, "600 K": 1.33}, "notes_on_the_results": {"cautions": ["In cell 6, halving or doubling the Gaussian changes the value at 100 K by 12%."]}}, "minimum_thermal_conductivity": {"method": "Cahill and Pohl's formula, for comparison, with the speeds of sound from Voigt's averages of VASP's r²SCAN+rVV10 elastic constants. For those a learned potential proposed how the ions follow a strain.", "known_error": "For about 75 oxides and nitrides, the value at 300 K was a median 1.0 times the measured one, and 0.7 to 1.6 for eight in ten. Such cells' Young's moduli average about a fifth under the measured ones, so the speeds are probably a tenth low.", "longitudinal_and_transverse_speeds_km_per_s": [8.05, 4.46], "at_300_k_w_per_m_k": 1.4, "at_high_temperature_w_per_m_k": 1.8}, "thermodynamics": {"method": "Our harmonic sums over the same r²SCAN+rVV10 modes of our DFT code, at constant volume.", "known_error": "They weren't checked against measurements. They leave out anharmonicity, expansion, the glass transition and the configurational entropy.", "heat_capacity_j_per_g_k": {"100 K": 0.177, "150 K": 0.306, "200 K": 0.421, "250 K": 0.52, "300 K": 0.602, "400 K": 0.724, "500 K": 0.804, "600 K": 0.858}, "vibrational_entropy_at_300_k_j_per_k_and_mole_of_atoms": 12.3, "zero_point_energy_mev_per_atom": 103.0}, "vibrations": {"method": "Our sums over the same harmonic r²SCAN+rVV10 modes and Allen–Feldman diffusivities of our DFT code, with the cells pooled. A participation ratio is 1 where all atoms share a mode's energy equally.", "known_error": "They weren't checked against measurements. In four cells of various glasses, VASP's wavenumbers agreed within about 5 cm⁻¹ (root mean square). So small a cell describes the lowest band poorly, and overstates a localised mode's participation ratio.", "columns": ["per cent of the modes", "their mean diffusivity in mm²/s", "per cent of the conductivity at 300 K", "their mean participation ratio at Γ", "per cent of the infrared intensity at Γ, by the Born charges of every cell"], "by_wavenumber_per_cm": {"0 to 100": [2.6, 1.202, 10.1, 0.16, 0.3], "100 to 200": [10.4, 0.688, 22.5, 0.3, 1.5], "200 to 300": [12.3, 0.579, 20.8, 0.44, 2.4], "300 to 400": [13.1, 0.528, 18.1, 0.47, 4.4], "400 to 500": [11.9, 0.458, 12.4, 0.45, 8.1], "500 to 600": [8.9, 0.381, 6.5, 0.38, 8.0], "600 to 700": [7.7, 0.301, 3.6, 0.33, 7.5], "700 to 800": [7.8, 0.213, 2.0, 0.27, 14.3], "800 to 900": [8.1, 0.212, 1.6, 0.22, 19.9], "900 to 1000": [7.1, 0.222, 1.2, 0.19, 17.8], "1000 to 1100": [6.1, 0.253, 0.9, 0.16, 10.0], "1100 to 1200": [3.0, 0.188, 0.2, 0.08, 4.4], "1200 to 1300": [0.8, 0.063, 0.0, 0.03, 1.2], "1300 to 1400": [0.1, 0.046, 0.0, 0.02, 0.4]}}, "dielectric_response": {"method": "Perturbation theory in r²SCAN+rVV10 by our DFT code, on a shifted 2×2×2 mesh, with the ions' part from the harmonic modes at Γ. One soft mode can dominate that part in a cell, so these are medians over every cell.", "known_error": "These weren't themselves checked against measurements. In 356 oxide cells both constants were a median 2% above those of a method in VASP, whose static constant erred by about 25% against measured oxides. That one was 1.6 to 1.8 times too high for five of nine films with much La or Zr, and only 0.4 to 0.6 of the four highest measured constants, those of Nb₂O₅, SrTa₂O₆, LaLuO₃ and a bismuth borate.", "electronic_dielectric_constant": 4.14, "static_dielectric_constant": 10.2, "mean_born_charges_e": {"N": -2.52, "O": -2.15, "Si": 3.36, "Zr": 4.62}}, "run_times": ["r²SCAN+rVV10 relaxation, perturbation theory with a field and Allen–Feldman sums in our DFT code, 6 runs (100 to 102 atoms): 311 to 465 s each on 16 vCPUs (AMD EPYC)."]}